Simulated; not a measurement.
{"formula": "Y2Sn", "space_group": "P-62m", "property": "magnetic ground state among collinear orders", "method": {"name": "r²SCAN", "program": "dft", "known_error": "On metals with no moment on V to Ni or in an f shell in our tests, it told rightly whether a magnet has a net moment or is an antiferromagnet in 4 of 7, gave moments to 7 of 18 that have no magnetic order, and made weak magnets' moments several times too large. Its competing phases and elements may have used any of our builds. Put on one zero, their energies agreed within 0.13 meV per atom in nine of ten, but about one magnetic run in fifty ended in another state."}, "notes": ["The moments are spins alone, and a site's is that within a sphere whose radius is about 0.4 of its atom's shortest bond.", "A label such as Y1 counts that element's sites, in the structure's order.", "The values with spin–orbit coupling rest on a further run, with no atom moved and the spins started along c. All the others leave it out.", "The polarisation is averaged over about 0.1 eV.", "r²SCAN can give a metal moments that are too large, or that the real one lacks, and can choose the wrong order."], "caution": "Some of these results are doubtful; see the notes after them.", "structure": {"cell": {"a": 8.271, "c": 4.458}, "sites": [["Y", "3f", 0.409, 0, 0], ["Y", "3g", 0.7449, 0, 0.5], ["Sn", "1a", 0, 0, 0], ["Sn", "2d", "1/3", "2/3", 0.5]], "relaxed_in": "r²SCAN", "starting_structure": "a calculated one from the Open Quantum Materials Database"}, "values": {"magnetic_order": "ferromagnetic", "kind_of_order_is_decided_in_this_method": true, "net_moment_μB_per_formula_unit": 1.98, "magnetisation_T": 0.26, "site_moments_μB": {"Y1": 0.5, "Y2": 0.41, "Sn1": -0.07, "Sn2": -0.06}, "spin_polarisation_at_fermi_level_percent": 81, "with_spin_orbit": {"sizes_of_spin_moments_μB": {"Y": 0.45}, "net_spin_moment_μB_per_formula_unit": 1.96}, "without_it_on_the_same_k_points": {"sizes_of_spin_moments_μB": {"Y": 0.45}, "net_spin_moment_μB_per_formula_unit": 1.96}, "list_of_orders": [{"order": "parallel spins", "energy_meV_per_magnetic_atom": 0}, {"order": "parallel spins (0.2 to 0.5 μB on only 5/6 of the Y)", "energy_meV_per_magnetic_atom": 35}, {"order": "spins opposed in 2/3 of the Y1–Y2 pairs at 3.56 Å, 2/3 of the Y1–Y1 pairs at 4.34 Å and none of the Y2–Y2 pairs at 4.46 Å (0.3 μB on Y)", "energy_meV_per_magnetic_atom": 39}]}, "ground_state": {"method": "r²SCAN", "program": "dft", "energy_above_hull_meV_per_atom": 25}, "notes_on_the_results": {"notes": ["By their coarse meshes of k-points, the list's energies can be several meV off.", "This is the lowest state found from ten collinear starts. The list's distances and energies, per Y, are from rougher runs with fewer k-points, on the structure relaxed from parallel spins. With the two compared states relaxed and with the full k-points, the best other state lies 38 meV per Y higher. The list leaves out further states, from +81 up."]}}